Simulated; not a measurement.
{"formula": "GdCuPb", "space_group": "P6_3/mmc", "property": "Bader charges", "method": {"name": "r²SCAN, with Bader's analysis of the density", "program": "our DFT code", "known_error": "In our tests on over 100 crystals, our DFT code's and VASP's mean charges of an element differed by 0.01 e in the median, and by about 0.3 e at most, in perchlorates, where our DFT code's match a calculation with all the electrons."}, "notes": ["A Bader charge is not an oxidation state: in a salt it's usually smaller, and in an alloy it also counts how the atoms share the space.", "Our own script averages the atoms' charges, and gives any maximum of the density on a bond between two like atoms of a non-metal or metalloid to those atoms.", "Electrons between the atoms, as in an electride, count as an atom's unless the density has a maximum there.", "The values leave out spin–orbit coupling.", "The remaining notes are on the crystal's structure and ground state.", "A real form can lie above another if it is made at high pressure or temperature. DFT can also misrank two forms, as r²SCAN puts rutile above anatase, and hcp Co above bcc.", "r²SCAN can choose the wrong magnetic order in a metal."], "values": {"mean_charges_e": {"Gd": 1.51, "Cu": -0.41, "Pb": -1.09}, "mean_basin_volumes_Å3": {"Gd": 19.2, "Cu": 18.4, "Pb": 31.4}}, "structure": {"cell": {"a": 4.587, "c": 7.581}, "sites": [["Gd", "2a", 0, 0, 0], ["Cu", "2c", "1/3", "2/3", 0.25], ["Pb", "2d", "1/3", "2/3", 0.75]], "relaxed_in": "r²SCAN", "starting_structure": "a calculated one from the Materials Project"}, "ground_state": {"method": "r²SCAN", "program": "our DFT code", "energy_above_hull_meV_per_atom": 69, "magnetic_order": "antiferromagnetic"}, "notes_on_the_results": {"notes": ["The remaining notes are on the crystal's structure and ground state.", "The crystal lies 69 meV per atom above another structure of this formula, one built by analogy with a form of GdAuPb, in space group F-43m."]}, "run_times": {"this_property": ["Our DFT code, r²SCAN single point with Bader charges (12 atoms, 504 k-points, spin-polarised): 1.9 min on 16 vCPUs (AMD EPYC)."]}}